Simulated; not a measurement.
{"formula": "Rb3BaBi(P2O7)2", "space_group": "P2_1", "property": "spin–orbit splittings at the band edges", "method": {"name": "r²SCAN with spin–orbit coupling", "program": "dft", "known_error": "In our tests on 11 semiconductors with no atom heavier than tellurium, r²SCAN's split-off energies were typically 5% under the measured ones (in Carrier and Wei, arXiv:cond-mat/0403409), while its gaps are usually too narrow, and its spin splittings have had only one test against measurement (Sakano et al., arXiv:1205.3005)."}, "notes": ["The bands, and so the gap, were made self-consistent with spin–orbit coupling, with no atom moved.", "Coordinates of k are in the reciprocal axes of the conventional cell.", "The remaining notes are on the crystal's structure and ground state.", "With spin–orbit coupling a gap in r²SCAN is usually too narrow, so it needn't be nearer the real one than the gap without."], "caution": "The crystal's structure or ground state is in some doubt; see the notes after the results.", "structure": {"cell": {"a": 8.928, "b": 9.922, "c": 9.114, "beta": 106.67}, "sites": [["Rb", "2a", 0.0164, 0, 0.2389], ["Rb", "2a", 0.1852, 0.052, 0.7967], ["Rb", "2a", 0.3219, 0.661, 0.1907], ["Ba", "2a", 0.2552, 0.3268, 0.4782], ["Bi", "2a", 0.5014, 0.6379, 0.7731], ["P", "2a", 0.1265, 0.3092, 0.0889], ["P", "2a", 0.178, 0.7068, 0.5615], ["P", "2a", 0.368, 0.3694, 0.9334], ["P", "2a", 0.3807, 0.93, 0.5228], ["O", "2a", -0.0037, 0.7608, 0.0506], ["O", "2a", 0.0036, 0.6903, 0.5092], ["O", "2a", 0.0765, 0.4019, 0.1972], ["O", "2a", 0.2106, 0.8585, 0.507], ["O", "2a", 0.2285, 0.193, 0.1785], ["O", "2a", 0.2466, 0.7062, 0.7381], ["O", "2a", 0.248, 0.4073, 0.0293], ["O", "2a", 0.2721, 0.6087, 0.4948], ["O", "2a", 0.2743, 0.3526, 0.7686], ["O", "2a", 0.3578, 0.0752, 0.5603], ["O", "2a", 0.4175, 0.9098, 0.3714], ["O", "2a", 0.4497, 0.2386, 0.0016], ["O", "2a", 0.484, 0.4855, 0.9608], ["O", "2a", 0.4999, 0.3553, 0.3468]], "relaxed_in": "r²SCAN", "starting_structure": "a measured one from the Crystallography Open Database"}, "values": {"r²SCAN_gap_without_the_coupling_eV": 5.44, "r²SCAN_gap_with_the_coupling_eV": 4.23, "valence_top_at": "zone-boundary point k = (0, 0, 0.5)", "conduction_bottom_at": "near k = (0.42, 0, 0.25)", "valence_spin_splitting_meV": 0, "valence_spin_splitting_coefficient_α_eV_Å": "under 0.05", "conduction_spin_splitting_meV": 76, "conduction_spin_splitting_coefficient_α_eV_Å": 0.25}, "ground_state": {"method": "r²SCAN", "program": "dft", "energy_above_hull_meV_per_atom": 0, "magnetic_order": "none"}, "notes_on_the_results": {"notes": ["Without the coupling, the conduction edge at the zone-boundary point k = (0.5, 0, 0) has three levels within 149 meV. With it, the second pair of levels there lies 121 meV higher than the first, and the third 1.62 eV higher. The closest fit to one threefold level has a split-off energy of 1.55 eV, with the reverse of the coupling's sign in p orbitals. That doesn't count as a value, since without the coupling another level lies only 189 meV beyond them, and may be among those pairs.", "Without the coupling, the valence edge isn't a threefold level that lies clear of the other bands, so it gets no split-off energy.", "Spins at the valence edge: the band's two branches lie within 1 meV of each other. Near the zone-boundary point k = (0, 0, 0.5) they have no splitting that is linear in k, or one with a coefficient under 0.05 eV Å. The fit gives about 0.011, which is too small to be resolved here.", "Spins at the conduction edge: the band's two branches lie 76 meV apart. The edge lies 0.173 Å⁻¹ from the zone-boundary point k = (0.5, 0, 0), where time reversal makes them meet, and 23 meV lower than the band there. Near that point they part by 2αk, with a linear coefficient α of 0.25 eV Å roughly across [3 0 1] and next to nothing along it. The spins turn the opposite way to k as k goes round the point, in Dresselhaus's pattern. Their component along any one axis makes up at most 76% of their squared length, with each direction of k weighted by its splitting squared. But the spin–orbit field that splits the branches keeps less to one axis than the spins do, since they follow it more fully along some axes than along others. The field's share, which is the largest α² over the sum of α² along α's three principal axes, is 53%, and counts as the overall share. Rashba's pattern makes up 13% of the spins' squared length, with the same weights.", "The remaining notes are on the crystal's structure and ground state.", "The ground state's band edges weren't searched for again with spin–orbit coupling, so its gap with that may be too wide.", "Without spin–orbit coupling, a wide gap in r²SCAN of an oxide of Bi is typically within about 10% of the measured edge of absorption."]}, "run_times": {"this_property": ["r²SCAN+SOC single point with band energies (46 atoms, 16 k-points, with a search for the band edges over many further k-points): 5.0 min on 16 vCPUs (AMD EPYC)."]}}